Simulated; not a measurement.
{"formula": "Zn2FeSbO6", "space_group": "R3", "property": "magnetic ground state among collinear orders", "method": {"name": "r²SCAN+U (U = 2.5 eV on Fe)", "program": "dft", "known_error": "On oxides and halides with a U in our tests, it told rightly whether a magnet has a net moment or is an antiferromagnet in 158 of 184, missed measured ordered moments by 0.3 μB on average, and gave an order to 10 of 11 that really have none. Its competing phases and elements may have used one too. Put on one zero, their energies agreed within 0.13 meV per atom in nine of ten, but about one magnetic run in fifty ended in another state."}, "notes": ["The moments are spins alone, and a site's is that within a sphere whose radius is about 0.4 of its atom's shortest bond.", "A label such as O1 counts that element's sites, in the structure's order.", "The values with spin–orbit coupling rest on a further run, with no atom moved and the spins started along c. All the others leave it out.", "In our tests on oxides, the gap in r²SCAN with a U missed measured ones by 0.5 eV on average, and was about as often too wide as too narrow."], "caution": "Some of these results are doubtful; see the notes after them.", "values": {"magnetic_order": "antiferromagnetic", "kind_of_order_is_decided_in_this_method": true, "net_moment_μB_per_formula_unit": 0.0, "site_moments_μB": {"Fe": [4.0, -4.0], "O1": [0.06, -0.06], "O2": [0.1, -0.1]}, "with_spin_orbit": {"sizes_of_spin_moments_μB": {"Fe": 4.0}}, "without_it_on_the_same_k_points": {"sizes_of_spin_moments_μB": {"Fe": 4.0}}, "list_of_orders": [{"order": "the ground state's order (spins opposed in 2/3 of the Fe–Fe pairs at 5.18 Å and 2/3 at 5.47 Å)", "energy_meV_per_magnetic_atom": -10.4}, {"order": "spins opposed in none of the Fe–Fe pairs at 5.18 Å and all at 5.47 Å", "energy_meV_per_magnetic_atom": -9.4}, {"order": "spins opposed in 2/3 of the Fe–Fe pairs at 5.18 Å and 1/3 at 5.47 Å", "energy_meV_per_magnetic_atom": -7.2}, {"order": "parallel spins", "energy_meV_per_magnetic_atom": 0}]}, "structure": {"cell": {"a": 5.177, "c": 13.759}, "sites": [["Zn", "3a", 0, 0, 0], ["Zn", "3a", 0, 0, 0.4954], ["Fe", "3a", 0, 0, 0.2184], ["Sb", "3a", 0, 0, 0.7135], ["O", "9b", 0.0396, 0.3468, 0.7857], ["O", "9b", 0.0425, 0.6872, 0.2874]], "relaxed_in": "r²SCAN+U (U = 2.5 eV on Fe)", "starting_structure": "a calculated one from the Alexandria database"}, "ground_state": {"method": "r²SCAN+U", "program": "dft", "energy_above_hull_meV_per_atom": 21}, "notes_on_the_results": {"notes": ["By their coarse meshes of k-points, the list's energies can be several meV off.", "Spins are opposed in 2/3 of the Fe–Fe pairs at 5.18 Å and in 2/3 at 5.47 Å. The spins form alternating (012) layers, 3.8 Å apart.", "This is the lowest state found from five collinear starts. The list's distances and energies, per Fe, are from rougher runs with fewer k-points, on the structure relaxed from parallel spins. With the full k-points, and relaxed only where that promised a gain, this state lies 10.4 meV per Fe below parallel spins. Relaxing this order promised next to no gain, so its structure is the one to which the parallel start relaxed. The list leaves out the state without moments, which lies at +2889."]}}